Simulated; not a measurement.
{"formula": "ScZrTi2Sb2", "space_group": "I4mm", "property": "altermagnetism and spin splitting", "method": {"name": "r²SCAN", "program": "dft", "known_error": "Its classing of a given order agreed with a second analysis for all 137 antiferromagnets in our tests, so it is as sure as the calculated order and structure."}, "notes": ["The values leave out spin–orbit coupling.", "The remaining notes are on the crystal's structure and ground state.", "r²SCAN can give a metal moments that are too large, or that the real one lacks, and can choose the wrong order."], "caution": "The crystal's structure or ground state is in some doubt; see the notes after the results.", "structure": {"cell": {"a": 4.028, "c": 15.435}, "sites": [["Sc", "2a", 0, 0, 0], ["Zr", "2a", 0, 0, 0.351], ["Ti", "4b", 0, 0.5, 0.1767], ["Sb", "2a", 0, 0, 0.543], ["Sb", "2a", 0, 0, 0.8096]], "relaxed_in": "r²SCAN", "starting_structure": "a calculated one from the Open Quantum Materials Database"}, "values": {"is_altermagnet": false, "largest_spin_moment_within_a_sphere_μB": 0.77}, "ground_state": {"method": "r²SCAN", "program": "dft", "energy_above_hull_meV_per_atom": 0, "magnetic_order": "antiferromagnetic"}, "notes_on_the_results": {"notes": ["In the calculated order, spins are opposed in 1/4 of the Ti–Ti pairs at 2.85 Å and in half at 4.03 Å. The real crystal's pattern can be another.", "It isn't an altermagnet, since a translation takes one spin's atoms to the other's, which makes the two spins' bands the same at every k-point. None of the orders that were searched is one.", "The remaining notes are on the crystal's structure and ground state.", "In its magnetic order, a distortion shifts atoms by up to 0.02 Å, which is averaged out in the structure that is given."]}}